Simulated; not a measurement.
{"formula": "La4AuO4I3", "space_group": "Amm2", "property": "refractive index and optical absorption", "method": {"name": "r²SCAN+rVV10 by independent particles, moved to HSE06's gap, without excitons, local fields, phonons or spin–orbit coupling", "program": "dft", "known_error": "In our tests on 54 crystals with direct gaps over 1.2 eV, it missed the refractive index measured below the gap by 3% on average, while Abbe numbers were about a quarter too high, and absorption near the edge was often only half the measured."}, "notes": ["The onsets share the error of HSE06's gap. In our tests on 150 semiconductors to which it gave 1 to 4 eV, HSE06 missed the measured gap by 0.3 eV on average, and was up to about 1 eV too narrow in ionic ones.", "Coordinates of k are in the reciprocal axes of the conventional cell.", "The remaining notes are on the crystal's structure and ground state.", "In our tests on compounds of Rh, Ir, Pd, Pt or Au with oxygen or a halogen, the gap in r²SCAN+rVV10 was typically 30 to 50% narrower than HSE06's, which may itself be too wide.", "With spin–orbit coupling a gap in r²SCAN+rVV10 is usually too narrow, so it needn't be nearer the real one than the gap without."], "caution": "Some of these results are doubtful; see the notes after them.", "structure": {"cell": {"a": 4.148, "b": 8.301, "c": 16.846}, "sites": [["La", "2a", 0, 0, 0], ["La", "2a", 0, 0, 0.4945], ["La", "4e", 0.5, 0.2436, 0.6381], ["Au", "2a", 0, 0, 0.7369], ["O", "2b", 0.5, 0, 0.0691], ["O", "2b", 0.5, 0, 0.5626], ["O", "4d", 0, 0.2466, 0.5659], ["I", "2a", 0, 0, 0.2406], ["I", "4e", 0.5, 0.2379, 0.885]], "relaxed_in": "r²SCAN+rVV10", "starting_structure": "a calculated one, made by putting other elements into a structure from the Materials Project or the Crystallography Open Database and relaxing it with the learned potential PET-OMat"}, "values": {"refractive_index_at_long_wavelengths": 2.36, "electronic_permittivity": 5.55, "refractive_index_at_589_nm": 2.49, "refractive_index_at_589_nm_by_polarisation": {"along a": 2.51, "along b": 2.51, "along c": 2.43}, "birefringence_at_long_wavelengths": 0.068, "birefringence_at_589_nm": 0.08, "abbe_number": 13, "onset_of_direct_absorption_at_1_per_μm_eV": 3.39, "onset_above_band_gap_eV": 0.19, "onset_of_direct_absorption_at_10_per_μm_eV": 3.52, "direct_absorption_at_589_nm_per_μm": 0, "efficiency_of_an_ideal_solar_cell_0.5_μm_thick_by_direct_absorption_percent": 1.6}, "ground_state": {"method": "r²SCAN+rVV10", "program": "dft", "energy_above_hull_meV_per_atom": 41, "magnetic_order": "none"}, "notes_on_the_results": {"notes": ["Every transition is moved up by 0.24 eV, which makes the least direct gap 3.39 eV, as in HSE06. The band gap in HSE06 is 3.20 eV, and without phonons nothing is absorbed between the two.", "The transition across r²SCAN+rVV10's least direct gap, at the zone-boundary point k = (0.5, 0, 0), is allowed: its Kane energy 2|p|²/m is 1.78 eV, as a mean over polarisations (5.3 along a, 0.00 along b and 0.00 along c).", "Some polarisation reaches 1 per μm at 3.39 eV, and at 3.62 eV all of them do, a spread of 0.23 eV. By axis, it is first reached at 3.39 eV along a, 3.62 eV along b and 3.54 eV along c.", "Up to 10 eV, the mean ε₂, smoothed by 0.1 eV, has peaks of 5.5 at 4.2 eV, 7.8 at 5.5 eV and 6.5 at 7.4 eV.", "Sunlight (AM1.5G) offers 1.1 mA/cm² above the band gap of 3.20 eV, of which a film 500 nm thick on a mirror, with no reflection at its front, absorbs 0.6 by direct transitions. With only the radiative loss of a perfect absorber with that gap, a film's efficiency would be 1.6%.", "Local fields would lower the index and the absorption most for light polarised perpendicular to its layers. In our tests on four layered semiconductors, that index less the one within the layers was 0.2 to 0.6 too high, so a large birefringence may be half the real one, and a small one many times too small or of the wrong sign. If p, d or f levels of Au and I form a band edge, spin–orbit coupling mixes them, which can shrink the spread between polarisations. r²SCAN+rVV10 misplaces the f levels of La, so the transitions from or to them are unreliable.", "Spin–orbit coupling, which is left out, narrows the least direct gap by 0.09 eV, and may move the onsets by as much."]}, "run_times": {"this_property": ["HSE06 single point with band energies (12 atoms, 32 k-points, bands at 5 k-points): 47 s on 16 vCPUs (Intel Xeon).", "r²SCAN+rVV10 single point with independent-particle optics (12 atoms, 64 k-points, 171 bands, k·p interpolation between the k-points): 2.3 min on 4 vCPUs (Intel Xeon).", "r²SCAN+rVV10 single point with independent-particle optics (12 atoms, 64 k-points, 1 k-point for the optics, 73 empty bands): 76 s on 4 vCPUs (Intel Xeon).", "Together these used 27 vCPU-minutes."]}}